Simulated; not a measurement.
{"formula": "YMgNi17", "space_group": "R3m", "property": "Bader charges", "method": {"name": "r²SCAN, with Bader's analysis of the density", "program": "our DFT code", "known_error": "In our tests on over 100 crystals, our DFT code's and VASP's mean charges of an element differed by 0.01 e in the median, and by about 0.3 e at most, in perchlorates, where our DFT code's match a calculation with all the electrons."}, "notes": ["Sites are numbered by element in the order of the structure's list, and are given only where an element's atoms differ by 0.05 e or more.", "A Bader charge is not an oxidation state: in a salt it's usually smaller, and in an alloy it also counts how the atoms share the space.", "Our own script averages the atoms' charges, and gives any maximum of the density on a bond between two like atoms of a non-metal or metalloid to those atoms.", "Electrons between the atoms, as in an electride, count as an atom's unless the density has a maximum there.", "The remaining notes are on the crystal's structure and ground state.", "r²SCAN can give a metal moments that are too large, or that the real one lacks, and can choose the wrong order."], "structure": {"cell": {"a": 8.155, "c": 11.889}, "sites": [["Y", "3a", 0, 0, 0.0004], ["Mg", "3a", 0, 0, 0.3182], ["Ni", "3a", 0, 0, 0.5581], ["Ni", "3a", 0, 0, 0.756], ["Ni", "9b", 0.168, 0.832, 0.4925], ["Ni", "9b", 0.1691, 0.8309, 0.1453], ["Ni", "9b", 0.1693, 0.8307, 0.839], ["Ni", "18c", 0.04, 0.3717, 0.3255]], "relaxed_in": "r²SCAN", "starting_structure": "a calculated one from the Alexandria database"}, "values": {"mean_charges_e": {"Y": 1.76, "Mg": 1.64, "Ni": -0.2}, "charges_of_unlike_sites_e": {"Ni1": -0.04, "Ni2": -0.03, "Ni3": -0.19, "Ni4": -0.26, "Ni5": -0.27, "Ni6": -0.2}, "mean_basin_volumes_Å3": {"Y": 13.7, "Mg": 6.0, "Ni": 12.3}}, "ground_state": {"method": "r²SCAN", "program": "our DFT code", "energy_above_hull_meV_per_atom": 56, "magnetic_order": "ferromagnetic"}, "run_times": {"this_property": ["Our DFT code, r²SCAN single point with Bader charges (19 atoms, 500 k-points, spin-polarised): 84 s on 16 vCPUs (AMD EPYC)."]}}